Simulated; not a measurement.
{"film": "amorphous In–Ga–Zn oxide (In:Ga:Zn = 1:2:1)", "defect": "one added F", "series": "Added F atoms in amorphous In–Ga–Zn oxide (In:Ga:Zn = 1:2:1), from site to site", "method": "Plane-wave PAW DFT in our DFT code, at the one k-point (¼, ¼, ¼) and at the film's own fixed lattice. r²SCAN found the structures, with the middle of a smooth cutoff at 330 eV in the searches and then at 540 eV. HSE06, DD-PBE0 and HISS are single points at those structures, at 510 eV. DD-PBE0 has 1/ε∞ = 0.287 of exact exchange, by the film's calculated ε∞, and HISS is a double range-separated hybrid. An even number of electrons was relaxed without spin, and then tested for a lower magnetic state in r²SCAN, but not in the hybrids. \"HSE06, relaxed\" is no single point, but has each structure converged again in HSE06. At each charge DFT relaxed starting structures about the site. Where a first round of those gave a form of the wanted sort, with an even number of electrons, a learned potential proposed more. The lowest form of that sort was taken, which needn't be the lowest in the cell. Where hops were searched, it then settled, step by step, into any lower minimum that it reaches with its charge kept, either over less than 0.2 eV or, if that minimum is no hop away, by a way no higher than its lowest hop. The film wasn't annealed about it. Only the ion F⁻ was searched, between the film's atoms or in the place of an O that it pushes out. The first starts lay within about 3.5 Å of the chosen O, and were followed wherever they relaxed to. A formation energy has the Fermi level at the same method's conduction edge, counts F from ½F₂ at rest, and has Kumagai and Oba's correction for a charge's images. The edges are from a 2×2×2 mesh through Γ. Electrons that spread over more than a quarter of the atoms are the band's, and give no value. Atoms' charges and spins, lengths and harmonic wavenumbers are r²SCAN's, the last with all but the defect's own atoms held. A free energy adds the ideal gases, those atoms' modes and an O₂'s spin states, less the chosen O's three modes for each O of the film that those atoms include or replace, and no other change in the film's vibrations or edges. To see whether the glass itself had relaxed, each of r²SCAN's forms was undone and relaxed, which can miss a gain. A form one hop away wasn't, and may include one. It's the end of a hop that was recorded, and others may end lower. In, Ga and Zn count as bonded to O, F or N within 2.65, 2.35 and 2.5 Å, and to Cl within 0.35 more. Two anions are bonded within 2.1 Å, or 2.3 with Cl. A metal's count of O leaves out an added O₂. Its bond to O is broken or made if it passes that length by 0.15 Å on both sides. Coordinates are in Å from the middle of the defect's anions, or from the O that has most of a lone hole, as are a form's distances to the chosen site and to other forms. The film's change leaves out any atom that is added or taken out, with its bonds.", "film's_making": "The film is modelled by 8 cubic, periodic and stoichiometric cells of 171 atoms, with no surface and no hydrogen of their own. A learned potential cooled each from a melt, at 10 K/ps from 1,900 to 700 K, at no pressure. r²SCAN relaxed the cells to zero pressure, though a cube keeps a shear stress of about 1 GPa, and aged them: it put a vacancy (neutral, and +2) or a proton at each O, or a hydride beside each metal atom, relaxed, undid that and relaxed again, and kept any form that was over 0.04 eV lower with no O–O or metal–metal bond. A wider search can still find lower ones. A sputtered or ALD film isn't made so, and its structure may differ.", "known_errors": "At 30 sites of ten such defects in three compositions, r²SCAN's search was repeated with up to twice the starts and other random shakes. Of their 55 forms, 51 kept their energy within 0.05 eV. The other four differed by 0.3 to 0.5 eV (20 to 35% of r²SCAN's mean gap), two each way, so a search can miss a lower form. In cells four times as large, relaxed again in r²SCAN at the lower cutoff and with no new search, 55 formation energies moved by 0.13 eV, and 39 levels by 0.12 (root mean squares; both about 9% of that gap). Those of charged added O, of two holes and of two trapped electrons moved by up to 0.5. At the same structures, 16 r²SCAN levels differed in VASP by 0.04 eV, and 47 formation energies by 0.08 (root mean squares; 3 and 6% of that gap).", "lab_check": "No energy or level of this defect in an amorphous film was compared with a measurement, so those and their trends with composition are unchecked. In crystals, the enthalpies of making ZnF₂ and GaF₃ from their metals' oxides and F₂, with O₂ given off, were compared with measured ones, at 298 K and with r²SCAN's harmonic modes. HSE06's were 2.5% off (0.05 eV for each F; a root mean square), within our bar of 0.2 eV, r²SCAN's and DD-PBE0's 3%, and HISS's 6%. HSE06's gap of amorphous InGaZnO₄ is 21% under measured ones, and DD-PBE0's and HISS's are 8 to 9% over.", "cell": {"atoms": "In18 Ga36 Zn18 O99", "side_Å": 12.97, "film's_density_g/cm³": 5.66}, "site": "cell 4, site 90, an O that was chosen at random, apart from its cell's others", "cell's_gap_eV": {"r²SCAN": 1.41, "HSE06": 2.56, "DD-PBE0": 3.64, "HISS": 3.5, "HSE06, relaxed": 2.61}, "calculated_static_permittivity_in_the_correction": 12.2, "charges": [{"charge": "−1", "starting_structures": "45", "it_is": "a fluoride ion", "its_anions": [{"atom": "F", "its_metals_(and_how_many_O_each_has)": "Ga at 1.91 Å (4 O)", "Bader_charge_e": -0.81}], "from_the_chosen_site_Å": 4.94, "film's_change": {"furthest_move": "O by 0.53 Å", "move_over_0.5_Å": "2 O", "bonds_broken": "1 In–O, 1 Ga–O and 1 Zn–O", "bonds_made": "2 Ga–O"}, "atoms_within_3.5_Å_xyz": "F 0.00 0.00 0.00; Ga 1.13 -1.38 0.69; Ga -0.08 2.46 -0.11; Zn 0.20 0.58 -2.52; O 0.36 -0.81 2.44; O 1.04 1.93 -1.45; O 0.11 -2.76 0.05; O -1.87 2.09 -0.63; O 2.60 -1.27 -0.55; Zn -0.82 0.85 2.70; O -0.15 2.37 1.76; Zn -2.84 0.75 0.30; O -1.31 -0.62 -2.66; O 2.86 0.27 1.71; In -1.89 -2.76 0.27; O -3.20 -1.08 -0.21", "its_own_atoms'_wavenumbers_cm⁻¹": [398, 204, 193], "formation_energy_eV": {"r²SCAN": -3.17, "HSE06": -3.18, "DD-PBE0": -3.68, "HISS": -3.8, "HSE06, relaxed": -3.19}, "of_which_the_images'_correction_in_r²SCAN_eV": 0.1, "to_add_for_a_free_energy_eV": {"against": "1 bar of F₂", "100 °C": 0.32}}], "note_on_the_runs": "A run of rough relaxations has up to four, with the time of all and the steps of the longest.", "run_times": ["rough r²SCAN relaxations of a search, in our DFT code, 13 runs (171 to 172 atoms): 105 to 1,150 s each on 4 vCPUs (AMD EPYC, Intel Xeon).", "relaxations with a learned potential, and not DFT (172 atoms): 7 s on one shared H100.", "r²SCAN relaxation and single point, in our DFT code, 2 runs (171 to 172 atoms): 429 to 555 s each on 8 vCPUs (Intel Xeon).", "single points in HSE06, DD-PBE0, HISS, with the search for lower states, in our DFT code (172 atoms): 54 s on one H100.", "HSE06 relaxation and single point, in our DFT code (172 atoms): 32 s on one H100.", "r²SCAN force constants by finite differences, in our DFT code, 2 runs (171 to 172 atoms): 202 to 280 s each on 8 vCPUs (AMD EPYC).", "the molecule F₂ in each method, with its modes, in our DFT code (2 atoms): 127 s on 8 vCPUs (AMD EPYC).", "rough r²SCAN relaxations of a search, in our DFT code (171 atoms): 12 s on one H200.", "r²SCAN relaxation and single point, in our DFT code (171 atoms): 13 s on one H200.", "single points in HSE06, DD-PBE0, HISS, with the search for lower states, in our DFT code (171 atoms): 73 s on one H200.", "HSE06 relaxation and single point, in our DFT code (171 atoms): 22 s on one H200.", "single points in r²SCAN, HSE06, DD-PBE0, HISS, with the search for lower states, in our DFT code (171 atoms): 143 s on one H200.", "single points in HSE06, with the search for lower states, in our DFT code (171 atoms): 35 s on one H200."]}